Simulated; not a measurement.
{"formula": "Mg8Pd2In3", "space_group": "Cmmm", "property": "optical response and colour of a metal", "method": {"name": "r²SCAN", "program": "dft", "known_error": "In our tests on 21 metals, its reflectance near 633 nm missed the measured one by 4 percentage points in the median, but by 19 to 28 in copper, TiN and AuAl₂, and in an earlier test by 38 in VN."}, "notes": ["The spectrum is that of independent particles, without local fields or spin–orbit coupling. The free electrons' damping isn't calculated, but taken as 0.1 eV. The transitions between bands are smeared by 0.1 eV, and their lifetimes, which would smooth peaks and dips, are left out.", "A reflectance is a flat surface's at normal incidence, and the colour is that of its mirror reflection in daylight. They and ε are means over polarisations. The film is free-standing and has that mean ε, and the sunlight is AM1.5G. The sphere is far smaller than the wavelength, and a value for a range is a mean over photon energy.", "The lowest plasmon is taken as the first energy at which ε₁ rises through zero with an ε₂ under 2, or under 5 if that zero is sharp. The strongest peak of energy loss can lie far higher. Over 8 eV ε₁ often grazes zero, so the plasmon can be many eV wide, and another zero could have counted. Its energy hasn't been tested against measurement."], "values": {"unscreened_plasma_energy_of_free_electrons_eV": 5.26, "least_unscreened_plasma_energy_over_polarisations_eV": 3.92, "polarisation_of_plasmon_and_onset": "along a", "lowest_plasmon_eV": 10.65, "interband_onset_eV": null, "reflectance_percent": {"450 nm": 70, "550 nm": 73, "633 nm": 76, "650 nm": 75}, "permittivity_at_633_nm": {"ε1": -17, "ε2": 19}, "interband_ε2": {"0.5 eV": 92, "0.75 eV": 73, "1 eV": 51, "1.25 eV": 33, "1.5 eV": 23, "2 eV": 18, "3 eV": 8.2, "5 eV": 2.3}, "plasmonic_quality_−ε1/ε2_at_633_nm": 0.92, "colour_CIELAB": {"L*": 89, "a*": 0, "b*": 3, "C*": 3}, "sunlight_absorbed_by_an_opaque_piece_percent": 24, "daylight_through_a_10_nm_film_percent": 23, "width_of_hyperbolic_range_eV": 0.0, "absorption_of_a_small_sphere_in_water_um2_per_um3": {"400 to 700 nm": 14, "700 to 1350 nm": 2.9}, "mean_interband_ε2_from_800_to_2500_nm": 52}, "structure": {"cell": {"a": 8.528, "b": 14.157, "c": 4.74}, "sites": [["Mg", "4i", 0, 0.1786, 0], ["Mg", "4i", 0, 0.3781, 0], ["Mg", "8q", 0.2166, 0.1405, 0.5], ["Pd", "4j", 0, 0.2811, 0.5], ["In", "2c", 0.5, 0, 0.5], ["In", "4g", 0.1893, 0, 0]], "relaxed_in": "r²SCAN", "starting_structure": "a calculated one from the Alexandria database"}, "ground_state": {"method": "r²SCAN", "program": "dft", "energy_above_hull_meV_per_atom": 71, "magnetic_order": "none"}, "notes_on_the_results": {"notes": ["The free electrons' plasma energy is 5.26 eV (6.0 along a, 3.9 along b and 5.6 along c). The plasmon is given for light polarised along a, where the crystal conducts best. With the transitions between bands, the lowest plasmon lies at 10.65 eV, where that polarisation's ε₁ rises through zero and ε₂, with the free electrons' part, is 0.62.", "For light polarised along a, the ε₂ of the transitions between bands is already over 1 at 0.3 eV, the lowest energy that is looked at, so no onset is given. A clear window, in which it stays under 1 just above the plasmon, is looked for only where the plasmon lies under 5 eV.", "At 633 nm, by axis, ε is −21 + 8.5i along a, −17 + 22i along b and −14 + 27i along c. Depending on the polarisation, it reflects 86% along a, 73% along b and 69% along c, a contrast of 16 points by the unrounded values.", "The absorption of a small sphere of it in water has no strong, clear peak between 0.5 and 5 eV, but rises to 226 μm² per μm³ by 5 eV. The sphere's plasmon needs ε₁ near −3.5 and a small ε₂."]}, "run_times": {"this_property": ["r²SCAN single point with independent-particle optics (13 atoms, 224 k-points, 112-point k-mesh for the optics, 171 bands, k·p interpolation between the k-points): 3.8 min on 4 vCPUs (Intel Xeon)."]}}